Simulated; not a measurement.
{"formula": "P4S3", "space_group": "Pnma", "property": "cell", "units": {"volume": "Å³ per atom", "a": "Å", "b": "Å", "c": "Å"}, "notes": ["A calculated cell leaves out zero-point and thermal expansion, unless its method names them.", "The starting structure is a calculated one from the Materials Project, with 56 atoms in the primitive cell.", "A method without structure_from relaxed the crystal itself. Its time sums all of its runs on this crystal, with any search of magnetic orders. A method with structure_from starts from that ground state, whose runs its time leaves out, and so does one with relaxed_again_from, which then relaxes the crystal by its own method. Runs on elements and free atoms, which many crystals share, are mostly left out too. Machines differ, so like runs' times can differ severalfold. K-points are counted before symmetry."], "notes_on_several_methods": [{"methods": ["MACE-MPA-0 (a learned potential that was trained on PBE), at its own relaxed structure and not DFT's", "PET-MAD (a learned potential that was trained on r²SCAN), at its own relaxed structure and not DFT's", "PET-OMat (a learned potential that was trained on PBE), at its own relaxed structure and not DFT's", "PET-OMATPES (a learned potential that was trained on r²SCAN), at its own relaxed structure and not DFT's"], "note": "If its parts are held together only weakly, the volume can be far off, since the energy then changes little with the gaps between them and no potential has dispersion."}], "caution": "Some of these results are doubtful; see the notes after them.", "calculated": {"learned potentials": [{"method": "MACE-MPA-0 (a learned potential that was trained on PBE), at its own relaxed structure and not DFT's", "program": "UPET 0.3.1; MACE 0.3.16; ASE 3.30", "calculation": "a look by learned potentials", "caution": "Some of these results are doubtful; see the notes after them.", "values": {"volume": 31.31}, "vCPU_hours": 1.3, "longest_run": "The learned potentials MACE-MPA-0, PET-MAD, PET-OMat and PET-OMATPES, relaxation in each (32 atoms): 1.9 min on 4 vCPUs (AMD EPYC)", "time_is_shared_with": ["PET-MAD", "PET-OMATPES", "PET-OMat"]}, {"method": "PET-MAD (a learned potential that was trained on r²SCAN), at its own relaxed structure and not DFT's", "program": "UPET 0.3.1; MACE 0.3.16; ASE 3.30", "calculation": "a look by learned potentials", "caution": "Some of these results are doubtful; see the notes after them.", "values": {"volume": 27.32}, "vCPU_hours": 1.3, "longest_run": "The learned potentials MACE-MPA-0, PET-MAD, PET-OMat and PET-OMATPES, relaxation in each (32 atoms): 1.9 min on 4 vCPUs (AMD EPYC)", "time_is_shared_with": ["PET-OMATPES", "PET-OMat", "MACE-MPA-0"]}, {"method": "PET-OMat (a learned potential that was trained on PBE), at its own relaxed structure and not DFT's", "program": "UPET 0.3.1; MACE 0.3.16; ASE 3.30", "calculation": "a look by learned potentials", "caution": "Some of these results are doubtful; see the notes after them.", "values": {"volume": 32.93}, "vCPU_hours": 1.3, "longest_run": "The learned potentials MACE-MPA-0, PET-MAD, PET-OMat and PET-OMATPES, relaxation in each (32 atoms): 1.9 min on 4 vCPUs (AMD EPYC)", "time_is_shared_with": ["PET-MAD", "PET-OMATPES", "MACE-MPA-0"]}, {"method": "PET-OMATPES (a learned potential that was trained on r²SCAN), at its own relaxed structure and not DFT's", "program": "UPET 0.3.1; MACE 0.3.16; ASE 3.30", "calculation": "a look by learned potentials", "caution": "Some of these results are doubtful; see the notes after them.", "values": {"volume": 26.45}, "vCPU_hours": 1.3, "longest_run": "The learned potentials MACE-MPA-0, PET-MAD, PET-OMat and PET-OMATPES, relaxation in each (32 atoms): 1.9 min on 4 vCPUs (AMD EPYC)", "time_is_shared_with": ["PET-MAD", "PET-OMat", "MACE-MPA-0"]}], "the local density approximation": [{"method": "LDA", "program": "our DFT code", "values": {"volume": 21.83, "a": 9.999, "b": 9.224, "c": 13.254}, "vCPU_hours": 0.77, "longest_run": "Our DFT code, LDA single point with band energies (56 atoms, 8 k-points, bands at 47 k-points): 28 s on 16 vCPUs (AMD EPYC)"}], "GGAs": [{"method": "BLYP", "program": "our DFT code", "caution": "Some of these results are doubtful; see the notes after them.", "values": {"volume": 117.28, "a": 17.532, "b": 16.125, "c": 23.232}, "vCPU_hours": 3.4, "longest_run": "Our DFT code, BLYP relaxation (56 atoms, 8 k-points, 25 steps): 6.3 min on 16 vCPUs (AMD EPYC)"}, {"method": "PBE", "program": "VASP 6.6.1", "caution": "Some of these results are doubtful; see the notes after them.", "values": {"volume": 34.55, "a": 11.401, "b": 10.365, "c": 16.375}}, {"method": "PBE", "program": "our DFT code", "caution": "Some of these results are doubtful; see the notes after them.", "values": {"volume": 34.74, "a": 11.366, "b": 10.285, "c": 16.64}, "vCPU_hours": 1.4, "longest_run": "Our DFT code, PBE relaxation (56 atoms, 8 k-points, 10 steps): 63 s on 16 vCPUs (AMD EPYC)"}, {"method": "PBEsol", "program": "our DFT code", "values": {"volume": 24.52, "a": 10.264, "b": 9.448, "c": 14.16}, "vCPU_hours": 0.64, "longest_run": "Our DFT code, PBEsol relaxation (56 atoms, 8 k-points, 11 steps): 32 s on 16 vCPUs (Intel Xeon)"}, {"method": "PBEsol", "program": "VASP 6.6.1", "values": {"volume": 24.58, "a": 10.277, "b": 9.416, "c": 14.223}}, {"method": "revPBE", "program": "our DFT code", "caution": "Some of these results are doubtful; see the notes after them.", "values": {"volume": 59.63, "a": 13.92, "b": 13.046, "c": 18.388}, "vCPU_hours": 2.0, "longest_run": "Our DFT code, revPBE relaxation (56 atoms, 8 k-points, 20 steps): 1.9 min on 16 vCPUs (AMD EPYC)"}, {"method": "RPBE", "program": "our DFT code", "caution": "Some of these results are doubtful; see the notes after them.", "values": {"volume": 47.62, "a": 13.433, "b": 12.234, "c": 16.225}, "vCPU_hours": 2.6, "longest_run": "Our DFT code, RPBE relaxation (56 atoms, 8 k-points, 18 steps): 4.6 min on 16 vCPUs (Intel Xeon)"}], "GGAs with dispersion forces": [{"method": "BEEF-vdW", "program": "VASP 6.6.1", "values": {"volume": 30.27, "a": 11.376, "b": 10.341, "c": 14.411}}, {"method": "optB86b-vdW", "program": "VASP 6.6.1", "values": {"volume": 24.03, "a": 10.409, "b": 9.52, "c": 13.581}}, {"method": "optB88-vdW", "program": "VASP 6.6.1", "values": {"volume": 24.68, "a": 10.533, "b": 9.618, "c": 13.642}}, {"method": "PBE+D3", "program": "our DFT code", "values": {"volume": 23.15, "a": 10.27, "b": 9.412, "c": 13.411}, "vCPU_hours": 0.85, "longest_run": "Our DFT code, PBE+D3 single point with band energies (56 atoms, 8 k-points, bands at 20 k-points): 32 s on 16 vCPUs (AMD EPYC)"}, {"method": "rev-vdW-DF2", "program": "VASP 6.6.1", "values": {"volume": 24.09, "a": 10.42, "b": 9.53, "c": 13.588}}, {"method": "revPBE+D3", "program": "our DFT code", "values": {"volume": 21.28, "a": 9.993, "b": 9.135, "c": 13.058}, "vCPU_hours": 1.2, "longest_run": "Our DFT code, revPBE+D3 single point (56 atoms, 8 k-points, spin-polarised): 33 s on 16 vCPUs (AMD EPYC)"}, {"method": "rVV10", "program": "VASP 6.6.1", "values": {"volume": 24.41, "a": 10.508, "b": 9.593, "c": 13.562}}, {"method": "vdW-DF-cx", "program": "VASP 6.6.1", "values": {"volume": 23.47, "a": 10.289, "b": 9.432, "c": 13.54}}, {"method": "vdW-DF2", "program": "VASP 6.6.1", "values": {"volume": 27.77, "a": 11.021, "b": 10.022, "c": 14.08}}, {"method": "vdW-DF3-opt2", "program": "VASP 6.6.1", "values": {"volume": 23.54, "a": 10.337, "b": 9.456, "c": 13.488}}], "meta-GGAs": [{"method": "LAK", "program": "VASP 6.6.1", "values": {"volume": 26.52, "a": 10.763, "b": 9.819, "c": 14.052}}, {"method": "MS2", "program": "VASP 6.6.1", "values": {"volume": 28.27, "a": 10.73, "b": 9.828, "c": 15.01}}, {"method": "OFR2", "program": "VASP 6.6.1", "values": {"volume": 24.96, "a": 10.454, "b": 9.604, "c": 13.921}}, {"method": "revTPSS", "program": "VASP 6.6.1", "caution": "Some of these results are doubtful; see the notes after them.", "values": {"volume": 41.94, "a": 11.857, "b": 10.627, "c": 18.639}}, {"method": "r²SCAN", "program": "our DFT code", "values": {"volume": 27.03, "a": 10.727, "b": 9.84, "c": 14.339}, "vCPU_hours": 0.85, "longest_run": "Our DFT code, r²SCAN single point with band energies (56 atoms, 8 k-points, bands at 33 k-points): 44 s on 16 vCPUs (AMD EPYC)"}, {"method": "r²SCAN", "program": "VASP 6.6.1", "values": {"volume": 27.0, "a": 10.728, "b": 9.833, "c": 14.334}}, {"method": "r²SCAN", "program": "ABINIT 10.8.3", "values": {"volume": 27.1, "a": 10.72, "b": 9.84, "c": 14.385}}, {"method": "r²SCAN+D3", "program": "our DFT code", "values": {"volume": 24.37, "a": 10.43, "b": 9.558, "c": 13.691}, "vCPU_hours": 1.1, "longest_run": "Our DFT code, r²SCAN+D3 relaxation (56 atoms, 8 k-points, 10 steps): 35 s on 16 vCPUs (AMD EPYC)"}, {"method": "r²SCAN+D4", "program": "our DFT code", "values": {"volume": 24.75, "a": 10.477, "b": 9.603, "c": 13.778}, "vCPU_hours": 1.2, "longest_run": "Our DFT code, r²SCAN+D4 single point with band energies (56 atoms, 8 k-points, bands at 53 k-points): 53 s on 16 vCPUs (Intel Xeon)"}, {"method": "r²SCAN+rVV10", "program": "our DFT code", "values": {"volume": 24.49, "a": 10.435, "b": 9.567, "c": 13.736}, "vCPU_hours": 1.4, "longest_run": "Our DFT code, r²SCAN+rVV10 single point with band energies (56 atoms, 8 k-points, bands at 53 k-points): 60 s on 16 vCPUs (AMD EPYC)"}, {"method": "r²SCAN-L", "program": "VASP 6.6.1", "values": {"volume": 26.37, "a": 10.66, "b": 9.767, "c": 14.181}}, {"method": "SCAN", "program": "VASP 6.6.1", "values": {"volume": 26.16, "a": 10.634, "b": 9.661, "c": 14.257}}], "hybrid functionals": [{"method": "B3LYP", "program": "our DFT code", "caution": "Some of these results are doubtful; see the notes after them.", "values": {"volume": 136.18, "a": 18.312, "b": 16.946, "c": 24.574}, "vCPU_hours": 9.4, "longest_run": "Our DFT code, B3LYP relaxation (56 atoms, 4 k-points, 20 steps): 13 min on 32 vCPUs (AMD EPYC)"}, {"method": "HSE06", "program": "our DFT code", "values": {"volume": 32.9, "a": 11.164, "b": 10.133, "c": 16.287}, "vCPU_hours": 3.8, "longest_run": "Our DFT code, HSE06 relaxation (56 atoms, 4 k-points, 2 steps): 2.6 min on 32 vCPUs (Intel Xeon)"}, {"method": "HSE06", "program": "VASP 6.6.1", "values": {"volume": 31.45, "a": 11.234, "b": 9.865, "c": 15.893}}, {"method": "HSE06+D3", "program": "our DFT code", "values": {"volume": 22.66, "a": 10.188, "b": 9.338, "c": 13.341}, "vCPU_hours": 2.5, "longest_run": "Our DFT code, HSE06+D3 relaxation (56 atoms, 4 k-points, 7 steps): 54 s on 32 vCPUs (AMD EPYC)"}, {"method": "HSEsol", "program": "our DFT code", "values": {"volume": 25.59, "a": 10.397, "b": 9.548, "c": 14.433}, "vCPU_hours": 23, "longest_run": "Our DFT code, HSEsol relaxation (56 atoms, 4 k-points, 16 steps): 36 min on 32 vCPUs (AMD EPYC)"}, {"method": "PBE0", "program": "our DFT code", "caution": "Some of these results are doubtful; see the notes after them.", "values": {"volume": 32.9, "a": 11.159, "b": 10.136, "c": 16.29}, "vCPU_hours": 3.0, "longest_run": "Our DFT code, PBE0 relaxation (56 atoms, 4 k-points, 12 steps): 2.1 min on 32 vCPUs (AMD EPYC)"}, {"method": "r²SCAN0", "program": "our DFT code", "values": {"volume": 27.09, "a": 10.711, "b": 9.829, "c": 14.408}, "vCPU_hours": 2.2, "longest_run": "Our DFT code, r²SCAN0 relaxation (56 atoms, 4 k-points, 6 steps): 93 s on 32 vCPUs (AMD EPYC)"}, {"method": "r²SCANh", "program": "our DFT code", "values": {"volume": 27.09, "a": 10.718, "b": 9.837, "c": 14.39}, "vCPU_hours": 3.0, "longest_run": "Our DFT code, r²SCANh relaxation (56 atoms, 4 k-points, 6 steps): 2.4 min on 32 vCPUs (Intel Xeon)"}]}, "without_a_value": [{"methods": ["AM05 in VASP"], "why": "It gave no result. The electrons did not reach self-consistency."}], "notes_on_the_results": {"notes_on_several_methods": [{"methods": ["MACE-MPA-0 (a learned potential that was trained on PBE), at its own relaxed structure and not DFT's", "PET-MAD (a learned potential that was trained on r²SCAN), at its own relaxed structure and not DFT's", "PET-OMat (a learned potential that was trained on PBE), at its own relaxed structure and not DFT's", "PET-OMATPES (a learned potential that was trained on r²SCAN), at its own relaxed structure and not DFT's"], "note": "The two that learned r²SCAN differ by 3% in volume, so the structure above is doubtful, and the other's may be the nearer to r²SCAN's own."}, {"methods": ["BLYP", "PBE in our DFT code", "revPBE", "RPBE", "revTPSS", "B3LYP", "HSE06 in our DFT code", "PBE0"], "note": "Its relaxation moved far from the starting structure, so its bonding may differ from the real crystal's."}, {"methods": ["BLYP", "PBE", "revPBE", "RPBE", "revTPSS", "B3LYP", "HSE06 in our DFT code", "PBE0"], "note": "Its layers, chains or molecules are all but unbound in this functional, so its volume probably depends on where the relaxation stopped."}]}}